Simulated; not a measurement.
{"formula": "BiSb3", "space_group": "R-3m", "property": "relaxed structure and formation energy", "method": {"name": "r²SCAN+rVV10", "program": "our DFT code"}, "notes": ["A learned potential took the relaxation's first steps, and DFT finished it. No distortion of lower symmetry was looked for, except any that an order of spins or orbitals brings, so the crystal may be unstable against one.", "The values with spin–orbit coupling rest on a further run, with no atom moved. All the others leave it out. In our tests on six compounds, our DFT code and VASP differed by 0.01 eV per atom on average in the coupling's effect on the formation energy.", "The hull is built from a list of measured and predicted phases of these elements, in the same method. Most of those were relaxed by a learned potential and then loosely by DFT, which in a few left the potential's cell as it was.", "Without spin–orbit coupling, which lowers free atoms of Tl, Pb, Bi and Po, the cohesive energy is too high.", "The states at the Fermi level are averaged over about 0.1 eV.", "The formation energy is relative to rhombohedral Bi and rhombohedral Sb."], "structure": {"cell": {"a": 8.758, "c": 11.638}, "sites": [["Bi", "6c", 0, 0, 0.2353], ["Sb", "18h", 0.1639, 0.8361, 0.5648]], "relaxed_in": "r²SCAN+rVV10", "before_relaxation": {"source": "a guess, made by putting other elements into another crystal's structure, and relaxing or resizing it with learned potentials", "space_group": "R-3m", "cell": {"a": 8.734, "c": 11.971}, "sites": [["Bi", "6c", 0, 0, 0.2321], ["Sb", "18h", 0.1632, 0.8368, 0.5636]]}}, "values": {"formation_energy_eV_per_atom": 0.0, "energy_above_hull_meV_per_atom": 7, "cohesive_energy_eV_per_atom": 2.73, "band_gap_eV": 0.0, "states_at_fermi_level_per_eV_per_atom": 0.08, "unenhanced_sommerfeld_coefficient_mJ_per_K2_per_mol_of_atoms": 0.18, "density_g_per_cm3": 7.4, "volume_Å3_per_atom": 32.21, "magnetic_order": "none", "formation_energy_with_spin_orbit_eV_per_atom": 0.017, "band_gap_with_spin_orbit_eV": 0.0, "states_at_fermi_level_with_spin_orbit_per_eV_per_atom": 0.1, "dimensions_of_bonding": 3, "is_polar": false, "nearest_neighbours_Å": {"Sb–Sb": 2.91, "Bi–Sb": 3.0}, "neighbours": {"Bi": "6 Sb (3 at 3.00 and 3 at 3.41 Å) [octahedron, uneven bonds, angles 78 to 96°]", "Sb": "2 Sb at 2.91 Å and 2 Bi at 3.00 and 3.41 Å"}, "lowest_mixture_of_other_formulas": [{"formula": "BiSb", "space_group": "R3m", "share_of_atoms": 0.5, "formation_energy_eV_per_atom": -0.015, "structure_is_from": "the Materials Project"}, {"formula": "Sb", "share_of_atoms": 0.5}], "energy_above_that_mixture_meV_per_atom": 7}, "notes_on_the_results": {"notes": ["The strongest bonds, judged by their lengths, form a three-dimensional network, which would be layers without the Bi–Sb bonds of 3.41 Å or more.", "Another structure of this formula, one from Alexandria in space group Pmm2, lies 7 meV per atom above the crystal.", "The relaxed crystal is itself among the listed phases, one built by analogy with a form of SnP₃.", "No moments survive from a start with parallel spins.", "It has no gap, as the valence and conduction bands overlap, by at least 0.36 eV.", "With spin–orbit coupling it has no gap, as the valence and conduction bands overlap by at least 0.34 eV. Without it there is none, as they overlap by at least 0.36 eV. The two overlaps come from different k-points, so a change in them needn't all be the coupling's."], "on_the_method": {"known_error": "On compounds with a large volume per atom in our tests, it missed measured formation enthalpies by 0.06 eV per atom and volumes by 1.7% on average. Its competing phases and elements may have used any of our builds. Put on one zero, their energies agreed within 0.13 meV per atom in nine of ten, but about one magnetic run in fifty ended in another state."}}, "run_times": {"relaxation_and_ground_state": ["The learned potential PET-MAD, first guess at the structure, which DFT may not use (8 atoms): 10 s on 4 vCPUs (AMD EPYC).", "Our DFT code, r²SCAN+rVV10 single point, 3 runs (8 atoms): from 8 s (128 k-points, light settings) to 14 s (128 k-points, spin-polarised, light settings) on 4 vCPUs (AMD EPYC), summing to 32 s.", "Our DFT code, r²SCAN+rVV10 relaxation, 2 runs (8 atoms, 8 steps): 11 s (175 k-points) and 18 s (500 k-points) on 16 vCPUs (AMD EPYC).", "Our DFT code, r²SCAN+rVV10 single point with band energies, 2 runs (8 atoms, 196 k-points): 12 s (bands at 98 k-points) and 16 s (bands at 334 k-points) on 16 vCPUs (AMD EPYC).", "Our DFT code, r²SCAN+rVV10 single point with band energies, 2 runs (8 atoms, 196 k-points): 18 s (bands at 30 k-points) and 20 s (bands at 26 k-points) on 4 vCPUs (AMD EPYC).", "Our DFT code, r²SCAN+rVV10 single point with density of states (8 atoms, 80 k-points, 640-point k-mesh for the density of states): 9 s on 16 vCPUs (AMD EPYC).", "Our DFT code, r²SCAN+rVV10+SOC single point with density of states (8 atoms, 80 k-points, 640-point k-mesh for the density of states): 66 s on 16 vCPUs (AMD EPYC).", "Our DFT code, r²SCAN+rVV10+SOC single point with band energies (8 atoms, 80 k-points, bands at 10 k-points): 13 s on 16 vCPUs (AMD EPYC).", "Together these used 44 vCPU-minutes."]}}